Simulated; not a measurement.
{"what": "The passage of one H atom through graphene with a Stone–Wales defect.", "series": ["Non-metal atoms through graphene with a Stone–Wales defect (the atom changes)", "H atoms through openings in graphene (the opening changes)", "H atoms through sheets with a Stone–Wales defect (the sheet changes)"], "method": "Plane-wave PAW DFT in VASP 6.6.1, with Gaussian smearing of 0.05 eV, and a correction of the energy for the cell's dipole. Structures, and every value that names no other method, are from r²SCAN+rVV10 on a shifted 2×2 k-mesh, at its own lattice constant. Structures, paths and vibrations are on quicker settings (450 eV, coarser grids and softer datasets), and the values under energies are single points at 500 eV. At each minimum and top the next lower total moment was tried too. So was the next higher, if the free guest and the empty sheet have that much, if moments were opposed, or if the gap for turning a spin was under 1.2 eV. Where a low-lying state had two or more unpaired electrons on separate atoms, one start with those opposed was tried as well. The values of HSE06+D3(BJ), rev-vdW-DF2, RPBE+D3(0) are single points at those structures, from r²SCAN+rVV10's lowest spin state and any of another total within 0.4 eV, and not their own minima or saddles. D3 is added by the library dftd3, with no three-body term. Each value under energies includes the change that r²SCAN+rVV10 gave on a shifted 4×4 k-mesh. The periodic cell is neutral, with one guest, and the sheet free-standing, with no substrate or field. Spin is collinear, with no spin–orbit coupling. Energies are static, with no zero-point or thermal terms, except where they say so.", "search": "The learned potential PET-MAD-S 1.6 proposed the structures: it dropped the atom on up to ten spots of each face (or of one, where they're alike) and put it at 16 random places in the sheet, all within 2.5 Å of the defect's middle, and relaxed 3 ways through, of which 1 had its minima relaxed in DFT. The minima and tops given here were then relaxed in r²SCAN+rVV10, with every atom free and the cell fixed, by our own optimiser. A hop's images were roughly relaxed across it, each with a spring to its proposed place, and its saddle was then converged with no spring. A saddle's order was tested only in the guest's own vibrations. The atom was also dropped into the widest channel in r²SCAN+rVV10 itself, and straight over the potential's best landing if that lay within the sheet and no other drop had reached it. The potential disfavours an unbonded atom, so DFT also tried it in the widest straight channel, which promised no lower way. The path is the lowest over all those hops, which may be joined through copies by symmetry. Hops that looked far lower than the highest weren't climbed. No path was tried on which the atom stays behind in place of one of the sheet's, or carries one away, so a lower route may exist.", "lab_check": "This kind missed its only measured barrier: r²SCAN+rVV10 gives 4.2 eV for H through flat graphene, four times the 1.0 eV that one lab infers for it (Sun et al., arXiv:1912.09220), perhaps of another process. H's binding to graphene is within 3% of a value inferred from its lifetime on graphite, and Si's bond in graphene's vacancy within 4% of its imaged length. Six of seven observed sites or moments are right. The exception is H on h-BN, which is seen on B in a thin film, and here rests unbonded. Nothing is checked for the chalcogenides, or for a barrier at a defect.", "known_errors": "The search can miss a lower path or minimum. Two random cases that were searched again, harder and from another seed, gave the same within 1 meV, which is too few to say how often. The cell's size is still untested for atoms. The other functionals are at the main one's lattice constant, so part of their spread is strain. In graphene and h-BN, RPBE gains about 0.8 eV for each Å by which the sheet's bonds lengthen in all, which can be most of a low barrier, and rev-vdW-DF2 a third of that. ", "definitions": "A minimum counts if the guest has pulled none of the sheet's atoms from its place and lies within 3.3 Å of the defect's axis, or else only where no other was found. A landing is the lowest such one that an atom dropped from that side relaxed into, which can lie within the sheet, or any lower one on the paths at over 0.5 Å from the middle on that side, if the way from there has the same top. A barrier is the path's top over that landing, so it leaves out the energy to get away again afterwards. The binding energy is the free atom's and the empty sheet's, less that of the deepest minimum that counts, which needn't lie on the path. A height is over the sheet's middle plane, as that lies about the atom. ", "empty_sheet": {"cell": "C72", "lattice_constant_A": 2.456, "faces_are_alike": true, "widest_straight_channel_radius_to_the_nuclei_A": 1.5, "buckling_A": 1.26, "cell_moment_muB": 0, "about": "It was relaxed from the lowest form that an earlier search, in our DFT code, had found from starts near the plain cut. One whose atoms have hopped to other sites could be lower.", "largest_move_as_the_opening_relaxed_A": 0.67}, "free_atom_moment_muB": {"r²SCAN+rVV10": 1.0, "HSE06+D3(BJ)": 1.0, "rev-vdW-DF2": 1.0, "RPBE+D3(0)": 1.0}, "outcome": "In r²SCAN+rVV10 the top lies 1.0 eV over the free atom, so a landed atom leaves the sheet more easily than it passes, unless leaving has as high a barrier, which wasn't calculated.", "energies": {"barrier_from_above_eV": {"r²SCAN+rVV10": 2.9, "HSE06+D3(BJ)": 2.99, "rev-vdW-DF2": 3.08, "RPBE+D3(0)": 3.12}, "binding_energy_eV": {"r²SCAN+rVV10": 1.86, "HSE06+D3(BJ)": 1.8, "rev-vdW-DF2": 1.97, "RPBE+D3(0)": 1.87}, "top_over_the_free_atom_eV": {"r²SCAN+rVV10": 1.04, "HSE06+D3(BJ)": 1.19, "rev-vdW-DF2": 1.11, "RPBE+D3(0)": 1.25}, "deepest_minimum_over_half_a_molecule_of_H₂_eV": {"r²SCAN+rVV10": 0.47, "HSE06+D3(BJ)": 0.46, "rev-vdW-DF2": 0.45, "RPBE+D3(0)": 0.41}, "top_over_half_a_molecule_of_H₂_eV": {"r²SCAN+rVV10": 3.36, "HSE06+D3(BJ)": 3.45, "rev-vdW-DF2": 3.53, "RPBE+D3(0)": 3.53}, "deepest_minimum_over_an_adatom_on_the_perfect_sheet_eV": {"r²SCAN+rVV10": -1.01, "HSE06+D3(BJ)": -1.03, "rev-vdW-DF2": -1.03, "RPBE+D3(0)": -1.04}, "top_over_an_adatom_on_the_perfect_sheet_eV": {"r²SCAN+rVV10": 1.89, "HSE06+D3(BJ)": 1.96, "rev-vdW-DF2": 2.06, "RPBE+D3(0)": 2.08}}, "agreement": {"barrier_from_above": "The 4 functionals span 0.22 eV (8% of r²SCAN+rVV10's value), and agree on the sign.", "binding_energy": "The 4 functionals span 0.17 eV (9% of r²SCAN+rVV10's value), and agree on the sign.", "top_over_the_free_atom": "The 4 functionals span 0.21 eV (20% of r²SCAN+rVV10's value), and agree on the sign."}, "the_guest's_vibrations_per_cm": {"about": "Harmonic, and negative where imaginary. The sheet is held still, so the top's lowest, which is taken as the one along the path, can be real. Those under about 100, or 200 for H, are within the noise.", "at_the_landing_from_above": [1063, 1095, 2807], "at_the_top": [-225, 1251, 3543]}, "what_zero_point_energy_would_add_to_the_barrier_eV": -0.01, "rates": {"about": "Passages a second of an atom at the upper landing, by harmonic transition-state theory with no tunnelling: the prefactor times exp(−barrier/kT). The prefactor has only the guest's own vibrations and zero-point energy, with the sheet held still and soft or imaginary modes taken as at least 50 cm⁻¹, so it's rough, by a factor of ten or more. It leaves out getting away on the far side, and the atom's leaving, pairing or etching the sheet by easier ways.", "at_25_C": {"log10_of_the_prefactor_per_s": 13.0, "log10_of_the_rate_per_s": {"r²SCAN+rVV10": -36.1, "HSE06+D3(BJ)": -37.6, "rev-vdW-DF2": -39.1, "RPBE+D3(0)": -39.8}, "spread_in_decades": 3.7}, "at_400_C": {"log10_of_the_prefactor_per_s": 13.2, "log10_of_the_rate_per_s": {"r²SCAN+rVV10": -8.5, "HSE06+D3(BJ)": -9.2, "rev-vdW-DF2": -9.9, "RPBE+D3(0)": -10.2}, "spread_in_decades": 1.6}}, "landing_from_above": {"height_A": 1.58, "nearest_neighbours_A": {"C": [1.11]}, "moment_in_the_guest's_paw_sphere_muB": 0.02, "guest_bader_charge_e": 0.07, "largest_move_of_a_sheet_atom_A": 0.71, "cell_moment_muB": {"r²SCAN+rVV10": 1.0, "HSE06+D3(BJ)": 1.0, "rev-vdW-DF2": 0.0, "RPBE+D3(0)": 0.0}, "about_the_moments": "On the finer k-mesh r²SCAN+rVV10 gives the cell 0.62 μB, so these moments come partly from the coarser one."}, "top_of_the_path": {"height_A": -0.01, "nearest_neighbours_A": {"C": [1.04]}, "moment_in_the_guest's_paw_sphere_muB": 0.01, "guest_bader_charge_e": 0.08, "largest_move_of_a_sheet_atom_A": 1.11, "sheet_bonds_opened": ["C–C from 1.47 to 2.40 Å"], "cell_moment_muB": {"r²SCAN+rVV10": 1.0, "HSE06+D3(BJ)": 1.0, "rev-vdW-DF2": 1.0, "RPBE+D3(0)": 1.0}, "energy_of_deforming_the_sheet_alone_eV": 4.3}, "held_in_the_widest_channel": {"about": "In r²SCAN+rVV10 on the quicker settings, with the atom held at the height at which that is narrowest, and all else roughly relaxed on a spring. It needn't be a minimum or a saddle.", "over_the_free_atom_eV": 1.36}, "path": {"about": "From above to below, in r²SCAN+rVV10 on the quicker settings and the coarser mesh. Energies count from the landing from above, and the images' include the smearing's entropy. Images are only roughly relaxed, on springs, and can lie a few per cent over a saddle. Of two humps in a hop that mirror each other only one was climbed.", "steps": [{"minimum_eV": 0.0, "height_A": 1.58, "nearest_neighbours_A": {"C": [1.11]}}, {"hop": "climbed", "top_eV": 2.86, "images_height_A": [1.58, 1.5, 1.36, 0.97, 0.58, -0.01, -0.42, -0.89, -1.18, -1.31, -1.47], "images_eV": [0.0, 0.2, 0.88, 1.72, 2.69, 2.86, 2.55, 1.4, 0.79, 0.42, 0.12], "images_cell_moment_muB": [1.0, 1.0, 1.0, 1.0, 1.0, 1.0, 1.0, 1.0, 1.0, 1.0, 1.0]}, {"minimum_eV": 0.12, "height_A": -1.47, "nearest_neighbours_A": {"C": [1.11]}}, {"hop": "not climbed, as it looked far lower than the highest"}, {"minimum_eV": 0.0, "height_A": -1.58, "nearest_neighbours_A": {"C": [1.11]}}, {"hop": "not climbed, as it looked far lower than the highest"}, {"minimum_eV": 0.0, "height_A": -1.58, "nearest_neighbours_A": {"C": [1.11]}}], "crosses_this_far_from_the_axis_A": 1.2}, "structures": {"about": "Cartesian positions in Å, from r²SCAN+rVV10, of the guest and then of 24 of the sheet's atoms about its way.", "cell": [[14.737, 0.0, 0.0], [-7.368, 12.762, 0.0], [0.0, 0.0, 14.0]], "empty": ["C -0.31 -0.54 -0.23", "C 0.31 0.54 0.23", "C -1.69 2.41 0.22", "C -0.36 1.84 0.39", "C -1.77 3.87 0.26", "C 0.36 -1.84 -0.39", "C 1.69 -2.41 -0.22", "C 1.77 0.61 0.39", "C 2.93 -0.25 0.22", "C 0.72 2.67 0.63", "C 1.95 1.96 0.63", "C -0.60 4.67 0.39", "C 0.66 4.05 0.57", "C 2.92 -1.69 0.00", "C 3.17 2.60 0.57", "C -4.24 -0.40 -0.26", "C -3.17 -2.60 -0.57", "C -2.93 0.25 -0.22", "C -1.77 -0.61 -0.39", "C -4.18 2.41 0.00", "C -2.92 1.69 0.00", "C -0.66 -4.05 -0.57", "C -1.95 -1.96 -0.63", "C -0.72 -2.67 -0.63"], "landing_from_above": ["H 0.14 0.24 2.01", "C -0.32 -0.56 0.13", "C 0.27 0.47 0.93", "C -1.70 2.42 0.43", "C -0.38 1.85 0.64", "C -1.78 3.87 0.30", "C 0.36 -1.81 -0.16", "C 1.69 -2.41 0.02", "C 1.79 0.59 0.64", "C 2.94 -0.26 0.43", "C 0.71 2.66 0.50", "C 1.95 1.95 0.50", "C -0.60 4.66 0.23", "C 0.66 4.02 0.27", "C 2.93 -1.70 0.24", "C 3.15 2.58 0.27", "C -4.23 -0.40 -0.12", "C -3.15 -2.56 -0.56", "C -2.93 0.26 0.02", "C -1.75 -0.59 -0.16", "C -4.19 2.42 0.16", "C -2.94 1.68 0.24", "C -0.64 -4.01 -0.57", "C -1.93 -1.92 -0.54", "C -0.70 -2.64 -0.54"], "top_of_the_path": ["H -0.64 0.99 0.46", "C -0.23 -0.69 0.58", "C 0.65 0.10 1.19", "C -1.82 2.59 0.31", "C -0.58 2.03 0.45", "C -1.85 3.99 0.17", "C 0.39 -1.92 0.09", "C 1.72 -2.45 0.11", "C 1.91 0.52 0.80", "C 3.05 -0.30 0.48", "C 0.65 2.63 0.42", "C 1.90 1.91 0.52", "C -0.62 4.69 0.09", "C 0.63 4.01 0.17", "C 2.98 -1.73 0.30", "C 3.10 2.55 0.21", "C -4.20 -0.38 0.06", "C -3.13 -2.55 -0.35", "C -2.91 0.29 0.26", "C -1.72 -0.63 0.30", "C -4.23 2.45 0.13", "C -2.99 1.75 0.27", "C -0.65 -4.03 -0.48", "C -1.91 -1.93 -0.16", "C -0.70 -2.67 -0.27"]}, "run_times": ["r²SCAN+rVV10 relaxations of the perfect sheet's unit in VASP, at eight lattice constants (2 atoms): 292 s on 8 vCPUs (AMD EPYC).", "r²SCAN+rVV10 relaxation in VASP, with any trials of other spin states, 8 runs (72 to 73 atoms): 642 to 3,844 s each on 16 vCPUs (AMD EPYC).", "a search for resting places and paths, by the learned potential PET-MAD-S 1.6 (73 atoms): 780 s on 8 vCPUs (AMD EPYC).", "r²SCAN+rVV10 relaxation of one image across its path, in VASP, 10 runs (73 atoms): 1,071 to 3,866 s each on 16 vCPUs (AMD EPYC, Intel Xeon).", "r²SCAN+rVV10 search for a saddle in VASP, with the guest's vibrations and any trials of other spin states there (73 atoms): 8,081 s on 16 vCPUs (AMD EPYC).", "single points in VASP, with any trials of other spin states, by r²SCAN+rVV10, rev-vdW-DF2, RPBE+D3(0), 3 runs (72 to 73 atoms): 1,383 to 6,989 s each on 16 vCPUs (AMD EPYC).", "single points in VASP, with any trials of other spin states, by r²SCAN+rVV10, HSE06+D3(BJ), 3 runs (72 to 73 atoms): 1,512 to 4,741 s each on 32 vCPUs (AMD EPYC).", "single points in VASP, with any trials of other spin states, by r²SCAN+rVV10 (72 atoms): 1,762 s on 16 vCPUs (AMD EPYC).", "the guest's vibrations by finite differences, in r²SCAN+rVV10, in VASP (73 atoms): 1,346 s on 16 vCPUs (AMD EPYC).", "single points in VASP, with any trials of other spin states, by r²SCAN+rVV10, rev-vdW-DF2, RPBE+D3(0), 2 runs (1 to 2 atoms): 145 to 283 s each on 8 vCPUs (AMD EPYC, Intel Xeon).", "single points in VASP, with any trials of other spin states, by r²SCAN+rVV10, HSE06+D3(BJ), 2 runs (1 to 2 atoms): 103 to 165 s each on 8 vCPUs (AMD EPYC, Intel Xeon).", "single points in VASP, with any trials of other spin states, by r²SCAN+rVV10 (1 atoms): 94 s on 8 vCPUs (AMD EPYC).", "r²SCAN+rVV10 relaxation in VASP, with any trials of other spin states (2 atoms): 126 s on 8 vCPUs (AMD EPYC)."]}